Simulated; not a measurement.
{"formula": "GeTe", "space_group": "R3m", "property": "point defect", "of": {"defect": "interstitial H"}, "method": {"name": "r²SCAN+rVV10 supercell at one k-point, searched from several starting structures in PBEsol, corrected for its size, and set against HSE06's band edges, with the energies of the states that are stable or nearly so from a larger supercell of 100 atoms", "program": "VASP 6.6.1, with our DFT code for the band edges and the permittivity, and pydefect 0.10.1 for the correction", "known_error": "Hydrogen's levels were 0.07 eV from measured ones on average in eight semiconductors; formation energies were 0.5 eV off for Schottky and Frenkel pairs, nearly all in halides, and a like calculation of neutral oxygen vacancies was 0.8 eV off; those tests had no larger supercell."}, "notes": ["Charges from +1 to −1 were calculated, in a supercell of 50 atoms whose images lie 10.8 Å apart. There, at one mean-value k-point, away from Γ, VASP relaxed 17 defect structures with PBEsol, and then, with r²SCAN+rVV10, the best at each charge that the defect held. A relaxation stops, often at its first step in the second functional, once it is predicted to gain under 4 meV more in the first or 8 meV in the second, and that gain is counted. One that runs out of steps may have up to 50 meV left. The size correction (after Kumagai and Oba) uses a static permittivity of 39 to 104 by axis.", "H₂ is taken as no richer than at 1000 K and 1 bar, and all else is at 0 K.", "Only the nearest neighbours are listed, so longer bonds may be left out.", "The remaining notes are on the crystal's structure and ground state.", "A real form can lie above another if it is made at high pressure or temperature. DFT can also misrank two forms, as r²SCAN puts rutile above anatase, and hcp Co above bcc.", "Without spin–orbit coupling, a narrow gap in r²SCAN+rVV10 of a compound of Sb, Te, Hg or Tl can be too wide as well as too narrow."], "caution": "The crystal's structure or ground state is in some doubt; see the notes after the results.", "structure": {"cell": {"a": 4.172, "c": 10.81}, "sites": [["Ge", "3a", 0, 0, 0], ["Te", "3a", 0, 0, 0.4677]], "relaxed_in": "r²SCAN+rVV10", "starting_structure": "a calculated one from the Materials Project"}, "values": {"host_band_gap_eV": 0.73, "stable_charges": [1, -1], "transition_levels": [{"charges": "+1/-1", "above_valence_band_eV": 0.39, "below_conduction_band_eV": 0.33}], "formation_energy_with_fermi_level_at_valence_band_top_eV": {"+1": 1.41, "0": 1.96, "-1": 2.2}, "formation_energy_with_fermi_level_in_mid_gap_eV": 1.77, "growth_for_these_energies": {"favours_the_defect": "most", "chemical_potentials_from_elements_at_0_K_eV": {"H": -0.71}, "in_equilibrium_with": ["H₂ gas at 1000 K and 1 bar"]}, "capture_of_a_carrier": {"charge_before": 0, "captures": "electron", "zero_phonon_line_eV": 0.49, "relaxation_energy_eV": 0.18, "mean_phonon_energy_meV": 49, "huang_rhys_factor": null, "classical_barrier_to_nonradiative_capture_eV": 0.14, "emission_peak_if_radiative_eV": 0.31, "emission_width_at_300_K_eV": 0.25}}, "ground_state": {"method": "r²SCAN+rVV10", "program": "our DFT code", "energy_above_hull_meV_per_atom": 24, "magnetic_order": "none"}, "notes_on_the_results": {"notes": ["Aligned by the mean electrostatic potential, HSE06's valence-band top lies 0.09 eV below r²SCAN+rVV10's, and its conduction-band bottom 0.12 eV above r²SCAN+rVV10's, whose gap is 0.52 eV with the supercell's settings. These values leave out spin–orbit coupling, which narrows the ground state's gap by 0.08 eV. Unless it is said below, a deep level stays put while those edges move, so its depth changes by that edge's shift.", "With r²SCAN+rVV10, VASP also relaxed the states that are stable or nearly so in a larger supercell, of 100 atoms whose images lie 14.0 Å apart, and corrected them likewise. That changed their energies by −0.14 eV at +1, +0.06 eV at 0 and +0.12 eV at −1. The results include those changes, while the structures, the relaxation that follows a capture and any other state's energy are the first cell's. Counting from the valence-band top, the first cell alone gave (+1/−1) at 0.26 eV. A still larger cell might move (+1/−1) by up to as much again, either way.", "The level (+1/−1) takes more than one electron at once (negative U), and there the charge 0 lies 0.15 eV higher.", "At a charge of +1, it has 1 Ge at 1.67 Å and 1 Te at 2.01 Å. At a charge of −1, it has 1 Ge at 1.61 Å.", "At a charge of 0 the defect can capture an electron from the conduction-band bottom, which frees 0.49 eV. The atoms then move, by 3.2 amu^½ Å in mass-weighted distance, and give 0.18 eV to phonons, so the emission peaks at 0.31 eV. By the forces that set off that motion, the phonons' mean energy is 49 meV, and so the Huang–Rhys factor is 3.6. That makes the band 0.22 eV wide at half its height in the cold, and 0.25 eV at 300 K. The two states' parabolas cross 0.14 eV up, which is the classical barrier to capture without light. Any error in HSE06's gap passes into these energies. This capture is at the level (0/−1), 0.24 eV above the valence-band top and 0.49 eV below the conduction-band bottom. That isn't among the levels above, since the state at a charge of 0 misses being stable by 0.15 eV where it comes nearest. In that state, with one unpaired electron and 56% of the atoms' spin on one Te and three Ge, it has 1 Ge at 1.61 Å. Stiff modes rule the phonons' mean energy, and far softer ones the atoms' motion, so that Huang–Rhys factor can't be trusted. In our tests in GaN, this method's emission peaks were 0.15 to 0.9 eV too low.", "The remaining notes are on the crystal's structure and ground state.", "The crystal lies 24 meV per atom above another structure of this formula, one from Alexandria in space group R-3m, whose strongest bonds, judged by their lengths, form layers."]}, "run_times": {"this_property": ["Our DFT code, r²SCAN single point, 2 runs (2 atoms): 4 s (9×9×9 k-mesh) and 7 s (196 k-points) on 4 vCPUs (Intel Xeon).", "Our DFT code, r²SCAN single point with band energies, 4 runs (2 atoms): from 4 s (432 k-points, bands at 45 k-points) to 12 s (432 k-points, bands at 249 k-points) on 4 vCPUs, summing to 24 s.", "Our DFT code, HSE06 single point with band energies (2 atoms, 7×7×7 k-mesh, bands at 8 k-points): 24 s on 16 vCPUs (AMD EPYC).", "Our DFT code, r²SCAN DFPT Γ-point phonons, permittivity and Born charges with their ground state (2 atoms, 9×9×9 k-mesh, 18×18×18 k-mesh for the density and further k-points of its own for the field's response): 2.0 min on 4 vCPUs (AMD EPYC).", "pydefect, finite-size charge corrections, 21 runs: 2 to 3 s each on 4 vCPUs, summing to 46 s.", "Its runs, timed or not, include those on the perfect crystal, and any on an element, but not those behind its hull of competing phases."]}}